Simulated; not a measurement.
{"formula": "MgRuO4", "space_group": "P2/c", "property": "infrared spectrum", "method": {"name": "PBEsol+U (U = 3.5 eV on Ru), from the harmonic vibrations at Γ and the Born charges", "program": "dft", "known_error": "In our tests of r²SCAN on 200 measured infrared and Raman lines of 41 crystals, half of the frequencies were within 1.6% and nine in ten within 7%, soft ones worst, but no intensity was compared with a measurement; none of those tests was on a magnet or was in PBEsol+U."}, "notes": ["By symmetry, the optical modes are 8Ag + 10Bg, seen in Raman spectra alone; and 7Au + 8Bu, seen in infrared spectra alone.", "Only a few kinds of bond are examined in naming a mode's motion, so it may also stretch others.", "The lines are at their harmonic, transverse frequencies. Stability away from Γ wasn't calculated. Intensities are areas, averaged over directions and for a mole of the formula as it's written. A relative one has the largest as 100, and is null where symmetry forbids the line. Brackets give the direction of the field that is absorbed. Only the main shares of the kinetic energy are given.", "The remaining notes are on the crystal's structure and ground state.", "r²SCAN can choose the wrong magnetic order, or give one to a crystal that really has none."], "caution": "Some of these results are doubtful; see the notes after them.", "structure": {"cell": {"a": 4.637, "b": 5.502, "c": 5.048, "beta": 92.88}, "sites": [["Mg", "2e", 0, 0.1655, 0.25], ["Ru", "2f", 0.5, 0.6623, 0.25], ["O", "4g", 0.236, 0.1328, 0.6066], ["O", "4g", 0.2881, 0.3834, 0.0701]], "relaxed_in": "r²SCAN", "starting_structure": "a calculated one from the Open Quantum Materials Database"}, "values": {"infrared_active_lines": 15, "strongest_line_cm-1": null}, "ground_state": {"method": "r²SCAN", "program": "dft", "energy_above_hull_meV_per_atom": 43, "magnetic_order": "antiferromagnetic"}, "notes_on_the_results": {"notes": ["In r²SCAN the gap is under 0.3 eV, so the crystal was relaxed again in PBEsol+U, with a U of 3.5 eV on Ru. These results are for that crystal, and the structure that is given is the one from which it began. The new cell is 0.1% smaller, and its gap on the k-mesh is 0.29 eV. In PBEsol+U the gap is only 0.27 eV, under the 0.3 eV that we ask of an infrared spectrum. So the spectrum's numbers are only as calculated, and none but the number of lines counts as a value.", "The second strongest line, at 535 cm⁻¹, is 96% as strong as the strongest, so a small error could make them change places.", "The Born charges, as means over directions and each element's atoms, are 2.84 for Mg, 5.17 for Ru and −2.00 for O. A line's dipole needn't follow from the mean Born charges, since their principal values run from 2.23 to 3.46 for Mg, from 3.57 to 7.77 for Ru and from −4.33 to −0.82 for O.", "The remaining notes are on the crystal's structure and ground state.", "In its magnetic order, a distortion shifts atoms by up to 0.07 Å, which is averaged out in the structure that is given.", "Without a U, the gap in r²SCAN of a compound with moments on an open d shell can be several times too narrow.", "The ground state leaves out spin–orbit coupling, which is strong on Ru, and can change or remove the moments, and with them the order and any gap."]}, "run_times": {"this_property": ["PBEsol+U single point, 8 runs (48 atoms, spin-polarised): from 11 s (24 k-points) to 42 s (105 k-points) on 16 vCPUs (AMD EPYC), summing to 2.7 min.", "PBEsol+U search for the lowest filling of the orbitals (48 atoms, 9 k-points, spin-polarised, light settings): 56 s on 4 vCPUs (AMD EPYC).", "PBEsol+U relaxation (48 atoms, 40 k-points, spin-polarised, 10 steps): 53 s on 16 vCPUs (AMD EPYC).", "PBEsol+U single point with band energies, 3 runs (48 atoms, 105 k-points, spin-polarised): from 35 s (bands at 9 k-points) to 92 s (bands at 102 k-points) on 16 vCPUs (AMD EPYC), summing to 2.9 min.", "PBEsol+U DFPT Γ-point phonons, permittivity and Born charges with their ground state (48 atoms, 105 k-points, 288-point k-mesh for the field's response in a reduced basis, spin-polarised): 3.6 h on 32 vCPUs (AMD EPYC).", "Together these used 118 vCPU-hours."]}}